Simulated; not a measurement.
{"material": "amorphous Sc₀.₉P₀.₁O₁.₆ on GaN", "family": "amorphous insulators on GaN and silicon carbide", "design": {"channel": "GaN", "host": "Sc", "guest": "P", "share": 0.1, "nitrogen": 0}, "what": "one periodic stack of amorphous Sc₀.₉P₀.₁O₁.₆ and GaN(0001), with two interfaces", "formula": "Ga120Sc38H18N120O76P4", "method": "Quenched from the melt with the learned potential PET-MAD, and partly relaxed in r²SCAN with the channel's inner planes held. The barriers use this stack's line-up, HSE06 edges for the channel, and dielectric-dependent PBE0 edges for the vibrating glass. The channel is two mirrored halves, whose backs are capped with hydrogen and face each other across a gap.", "check_against_measurements": {"summary": "Barriers for holes were compared with 18 photoemission values from three groups, mostly of simple oxides on GaN. A change of insulator within one group's values was 0.63 eV off, against 1.03 eV for predicting no change, but among the metal oxides alone it was hardly better than predicting no change. Barriers for electrons failed the same check (1.6 eV off, no better than no change), and oxynitrides, the interface's own dipole and the other properties are unchecked.", "properties": {"barrier for holes": {"bar": "missed, with an error in a change of 0.63 eV, where 0.5 was allowed and predicting no change gives 1.03", "least_change_taken_as_resolved": "0.65 eV"}}, "failed": {"barrier for electrons": "an error in a change of 1.63 eV, against a bar of 0.50 and 1.60 for predicting no change"}}, "known_limit": "Against 12 measured cases on GaN and SiC, ten of this method's conduction edges were within about 0.8 eV, as often high as low. MgO's was about 3 eV too low, and that of an oxide of Al and Ti 1.5 eV too high. So a change in the barrier for electrons between insulators was no better than predicting none.", "caveats": ["By our own rule, a cell is partly crystallised if its cations' strongest Bragg peak is over half a perfect crystal's. Glassy ones have 0.15 to 0.4 of it, and some lie between.", "The hybrid's gaps of these glasses can miss those of real films by about 2 eV either way. Silica's is 9.9 eV against a measured 8.9 (Afanas'ev and Stesmans, 2000), and MgO's barriers on GaN are 2.3 eV for holes and 0.1 for electrons, against a measured 1.2 and 2.8 (Supardan and colleagues, 2019)."], "quench_ps": 13.8, "partly_crystallised": false, "strongest_bragg_peak_of_the_cations": 0.27, "barriers_ev": {"electrons": 2.598, "holes": 0.605}, "r2scan_gap_at_one_k_point_ev": 2.204, "largest_force_left_ev_angstrom": 0.349, "structure_from_learned_potential": {"lattice_angstrom": [[9.567, 5.524, 0.0], [-9.567, 5.524, 0.0], [0.0, 0.0, 46.308]], "sites_fractional": [["Ga", 0.0095, 0.5029, 0.6088], ["Ga", 0.173, 0.8364, 0.6069], ["Ga", 0.0056, 0.0004, 0.6065], ["Ga", 0.1729, 0.337, 0.6085], ["Ga", 0.3371, 0.668, 0.6045], ["Ga", 0.3382, 0.1681, 0.6048], ["Ga", 0.503, 0.4967, 0.6054], ["Ga", 0.6694, 0.8342, 0.5987], ["Ga", 0.5103, 0.0032, 0.6029], ["Ga", 0.6677, 0.3328, 0.604], ["Ga", 0.8415, 0.6643, 0.609], ["Ga", 0.8397, 0.1712, 0.6067], ["N", 0.1693, 0.669, 0.5921], ["N", 0.3396, 0.0021, 0.5918], ["N", 0.1702, 0.1692, 0.5929], ["N", 0.3379, 0.4996, 0.5926], ["N", 0.5031, 0.8316, 0.5895], ["N", 0.5032, 0.3338, 0.5901], ["N", 0.6729, 0.6664, 0.5938], ["N", 0.8379, 0.0021, 0.5924], ["N", 0.6762, 0.1717, 0.591], ["N", 0.8392, 0.4989, 0.5935], ["N", 0.0036, 0.8335, 0.5928], ["N", 0.0072, 0.3366, 0.5929], ["Ga", 0.1659, 0.6667, 0.5501], ["Ga", 0.3331, 0.9999, 0.5497], ["Ga", 0.1673, 0.1678, 0.5503], ["Ga", 0.3331, 0.499, 0.5501], ["Ga", 0.4988, 0.8326, 0.548], ["Ga", 0.5001, 0.3329, 0.5489], ["Ga", 0.6678, 0.6647, 0.5497], ["Ga", 0.8359, 0.0024, 0.5493], ["Ga", 0.6686, 0.1679, 0.5492], ["Ga", 0.8351, 0.5002, 0.5507], ["Ga", 0.0005, 0.8331, 0.5505], ["Ga", 0.0016, 0.3348, 0.5507], ["N", 0.0, 0.5, 0.536], ["N", 0.1667, 0.8333, 0.536], ["N", 0.0, 0.0, 0.536], ["N", 0.1667, 0.3333, 0.536], ["N", 0.3333, 0.6667, 0.536], ["N", 0.3333, 0.1667, 0.536], ["N", 0.5, 0.5, 0.536], ["N", 0.6667, 0.8333, 0.536], ["N", 0.5, 0.0, 0.536], ["N", 0.6667, 0.3333, 0.536], ["N", 0.8333, 0.6667, 0.536], ["N", 0.8333, 0.1667, 0.536], ["Ga", 0.0, 0.5, 0.4937], ["Ga", 0.1667, 0.8333, 0.4937], ["Ga", 0.0, 0.0, 0.4937], ["Ga", 0.1667, 0.3333, 0.4937], ["Ga", 0.3333, 0.6667, 0.4937], ["Ga", 0.3333, 0.1667, 0.4937], ["Ga", 0.5, 0.5, 0.4937], ["Ga", 0.6667, 0.8333, 0.4937], ["Ga", 0.5, 0.0, 0.4937], ["Ga", 0.6667, 0.3333, 0.4937], ["Ga", 0.8333, 0.6667, 0.4937], ["Ga", 0.8333, 0.1667, 0.4937], ["N", 0.1667, 0.6667, 0.4799], ["N", 0.3333, 1.0, 0.4799], ["N", 0.1667, 0.1667, 0.4799], ["N", 0.3333, 0.5, 0.4799], ["N", 0.5, 0.8333, 0.4799], ["N", 0.5, 0.3333, 0.4799], ["N", 0.6667, 0.6667, 0.4799], ["N", 0.8333, 1.0, 0.4799], ["N", 0.6667, 0.1667, 0.4799], ["N", 0.8333, 0.5, 0.4799], ["N", 0.0, 0.8333, 0.4799], ["N", 1.0, 0.3333, 0.4799], ["Ga", 0.1667, 0.6667, 0.4376], ["Ga", 0.3333, 1.0, 0.4376], ["Ga", 0.1667, 0.1667, 0.4376], ["Ga", 0.3333, 0.5, 0.4376], ["Ga", 0.5, 0.8333, 0.4376], ["Ga", 0.5, 0.3333, 0.4376], ["Ga", 0.6667, 0.6667, 0.4376], ["Ga", 0.8333, 1.0, 0.4376], ["Ga", 0.6667, 0.1667, 0.4376], ["Ga", 0.8333, 0.5, 0.4376], ["Ga", 0.0, 0.8333, 0.4376], ["Ga", 1.0, 0.3333, 0.4376], ["N", 0.0, 0.5, 0.4238], ["N", 0.1667, 0.8333, 0.4238], ["N", 0.0, 0.0, 0.4238], ["N", 0.1667, 0.3333, 0.4238], ["N", 0.3333, 0.6667, 0.4238], ["N", 0.3333, 0.1667, 0.4238], ["N", 0.5, 0.5, 0.4238], ["N", 0.6667, 0.8333, 0.4238], ["N", 0.5, 0.0, 0.4238], ["N", 0.6667, 0.3333, 0.4238], ["N", 0.8333, 0.6667, 0.4238], ["N", 0.8333, 0.1667, 0.4238], ["Ga", 0.0, 0.5, 0.3815], ["Ga", 0.1667, 0.8333, 0.3815], ["Ga", 0.0, 0.0, 0.3815], ["Ga", 0.1667, 0.3333, 0.3815], ["Ga", 0.3333, 0.6667, 0.3815], ["Ga", 0.3333, 0.1667, 0.3815], ["Ga", 0.5, 0.5, 0.3815], ["Ga", 0.6667, 0.8333, 0.3815], ["Ga", 0.5, 0.0, 0.3815], ["Ga", 0.6667, 0.3333, 0.3815], ["Ga", 0.8333, 0.6667, 0.3815], ["Ga", 0.8333, 0.1667, 0.3815], ["N", 0.1667, 0.6667, 0.3677], ["N", 0.3333, 1.0, 0.3677], ["N", 0.1667, 0.1667, 0.3677], ["N", 0.3333, 0.5, 0.3677], ["N", 0.5, 0.8333, 0.3677], ["N", 0.5, 0.3333, 0.3677], ["N", 0.6667, 0.6667, 0.3677], ["N", 0.8333, 1.0, 0.3677], ["N", 0.6667, 0.1667, 0.3677], ["N", 0.8333, 0.5, 0.3677], ["N", 0.0, 0.8333, 0.3677], ["N", 1.0, 0.3333, 0.3677], ["H", 0.3333, 1.0, 0.3457], ["H", 0.1667, 0.1667, 0.3457], ["H", 0.3333, 0.5, 0.3457], ["H", 0.5, 0.8333, 0.3457], ["H", 0.6667, 0.6667, 0.3457], ["H", 0.6667, 0.1667, 0.3457], ["H", 0.8333, 0.5, 0.3457], ["H", 0.0, 0.8333, 0.3457], ["H", 1.0, 0.3333, 0.3457], ["Ga", 0.0032, 0.5068, 0.9985], ["Ga", 0.1681, 0.8362, 0.9995], ["Ga", 0.0055, 0.9996, 0.9981], ["Ga", 0.1684, 0.334, 0.0068], ["Ga", 0.3299, 0.6688, 0.0003], ["Ga", 0.3344, 0.1631, 0.9984], ["Ga", 0.4999, 0.4961, 0.999], ["Ga", 0.6595, 0.8251, 0.002], ["Ga", 0.5061, 0.0003, 0.0], ["Ga", 0.6662, 0.3352, 0.9999], ["Ga", 0.8341, 0.6686, 0.0011], ["Ga", 0.8317, 0.1662, 0.0001], ["N", 0.1659, 0.6683, 0.0143], ["N", 0.3388, 0.0009, 0.0134], ["N", 0.1684, 0.1663, 0.0134], ["N", 0.3348, 0.5022, 0.0138], ["N", 0.497, 0.8313, 0.0148], ["N", 0.4973, 0.3304, 0.0137], ["N", 0.6636, 0.6599, 0.0151], ["N", 0.8335, 0.9979, 0.0122], ["N", 0.6684, 0.1701, 0.014], ["N", 0.8348, 0.4999, 0.0136], ["N", 0.0021, 0.8351, 0.0144], ["N", 0.0004, 0.3356, 0.0124], ["Ga", 0.1664, 0.6672, 0.056], ["Ga", 0.3343, 0.0, 0.0556], ["Ga", 0.167, 0.1645, 0.0565], ["Ga", 0.3358, 0.5023, 0.0567], ["Ga", 0.4995, 0.8334, 0.0565], ["Ga", 0.4997, 0.3329, 0.0557], ["Ga", 0.6664, 0.6652, 0.0566], ["Ga", 0.8339, 0.9995, 0.0554], ["Ga", 0.6662, 0.1672, 0.0561], ["Ga", 0.8334, 0.5, 0.0558], ["Ga", 0.0005, 0.8334, 0.0561], ["Ga", 0.9984, 0.3341, 0.0564], ["N", 0.0, 0.5, 0.0699], ["N", 0.1667, 0.8333, 0.0699], ["N", 0.0, 0.0, 0.0699], ["N", 0.1667, 0.3333, 0.0699], ["N", 0.3333, 0.6667, 0.0699], ["N", 0.3333, 0.1667, 0.0699], ["N", 0.5, 0.5, 0.0699], ["N", 0.6667, 0.8333, 0.0699], ["N", 0.5, 0.0, 0.0699], ["N", 0.6667, 0.3333, 0.0699], ["N", 0.8333, 0.6667, 0.0699], ["N", 0.8333, 0.1667, 0.0699], ["Ga", 0.0, 0.5, 0.1122], ["Ga", 0.1667, 0.8333, 0.1122], ["Ga", 0.0, 0.0, 0.1122], ["Ga", 0.1667, 0.3333, 0.1122], ["Ga", 0.3333, 0.6667, 0.1122], ["Ga", 0.3333, 0.1667, 0.1122], ["Ga", 0.5, 0.5, 0.1122], ["Ga", 0.6667, 0.8333, 0.1122], ["Ga", 0.5, 0.0, 0.1122], ["Ga", 0.6667, 0.3333, 0.1122], ["Ga", 0.8333, 0.6667, 0.1122], ["Ga", 0.8333, 0.1667, 0.1122], ["N", 0.1667, 0.6667, 0.126], ["N", 0.3333, 1.0, 0.126], ["N", 0.1667, 0.1667, 0.126], ["N", 0.3333, 0.5, 0.126], ["N", 0.5, 0.8333, 0.126], ["N", 0.5, 0.3333, 0.126], ["N", 0.6667, 0.6667, 0.126], ["N", 0.8333, 1.0, 0.126], ["N", 0.6667, 0.1667, 0.126], ["N", 0.8333, 0.5, 0.126], ["N", 0.0, 0.8333, 0.126], ["N", 1.0, 0.3333, 0.126], ["Ga", 0.1667, 0.6667, 0.1683], ["Ga", 0.3333, 1.0, 0.1683], ["Ga", 0.1667, 0.1667, 0.1683], ["Ga", 0.3333, 0.5, 0.1683], ["Ga", 0.5, 0.8333, 0.1683], ["Ga", 0.5, 0.3333, 0.1683], ["Ga", 0.6667, 0.6667, 0.1683], ["Ga", 0.8333, 1.0, 0.1683], ["Ga", 0.6667, 0.1667, 0.1683], ["Ga", 0.8333, 0.5, 0.1683], ["Ga", 0.0, 0.8333, 0.1683], ["Ga", 1.0, 0.3333, 0.1683], ["N", 0.0, 0.5, 0.1821], ["N", 0.1667, 0.8333, 0.1821], ["N", 0.0, 0.0, 0.1821], ["N", 0.1667, 0.3333, 0.1821], ["N", 0.3333, 0.6667, 0.1821], ["N", 0.3333, 0.1667, 0.1821], ["N", 0.5, 0.5, 0.1821], ["N", 0.6667, 0.8333, 0.1821], ["N", 0.5, 0.0, 0.1821], ["N", 0.6667, 0.3333, 0.1821], ["N", 0.8333, 0.6667, 0.1821], ["N", 0.8333, 0.1667, 0.1821], ["Ga", 0.0, 0.5, 0.2243], ["Ga", 0.1667, 0.8333, 0.2243], ["Ga", 0.0, 0.0, 0.2243], ["Ga", 0.1667, 0.3333, 0.2243], ["Ga", 0.3333, 0.6667, 0.2243], ["Ga", 0.3333, 0.1667, 0.2243], ["Ga", 0.5, 0.5, 0.2243], ["Ga", 0.6667, 0.8333, 0.2243], ["Ga", 0.5, 0.0, 0.2243], ["Ga", 0.6667, 0.3333, 0.2243], ["Ga", 0.8333, 0.6667, 0.2243], ["Ga", 0.8333, 0.1667, 0.2243], ["N", 0.1667, 0.6667, 0.2382], ["N", 0.3333, 1.0, 0.2382], ["N", 0.1667, 0.1667, 0.2382], ["N", 0.3333, 0.5, 0.2382], ["N", 0.5, 0.8333, 0.2382], ["N", 0.5, 0.3333, 0.2382], ["N", 0.6667, 0.6667, 0.2382], ["N", 0.8333, 1.0, 0.2382], ["N", 0.6667, 0.1667, 0.2382], ["N", 0.8333, 0.5, 0.2382], ["N", 0.0, 0.8333, 0.2382], ["N", 1.0, 0.3333, 0.2382], ["H", 0.3333, 1.0, 0.2602], ["H", 0.1667, 0.1667, 0.2602], ["H", 0.3333, 0.5, 0.2602], ["H", 0.5, 0.8333, 0.2602], ["H", 0.6667, 0.6667, 0.2602], ["H", 0.6667, 0.1667, 0.2602], ["H", 0.8333, 0.5, 0.2602], ["H", 0.0, 0.8333, 0.2602], ["H", 1.0, 0.3333, 0.2602], ["O", 0.0404, 0.5092, 0.6486], ["Sc", 0.0928, 0.3351, 0.7379], ["O", 0.7324, 0.3716, 0.7866], ["O", 0.5405, 0.0947, 0.8016], ["O", 0.2763, 0.1982, 0.8411], ["O", 0.0284, 0.4986, 0.804], ["O", 0.9842, 0.1226, 0.8355], ["O", 0.5138, 0.4639, 0.6447], ["O", 0.7775, 0.8404, 0.854], ["O", 0.9161, 0.304, 0.7575], ["O", 0.4509, 0.538, 0.7724], ["O", 0.0641, 0.7775, 0.9077], ["O", 0.6199, 0.8757, 0.8082], ["Sc", 0.6608, 0.8472, 0.8894], ["O", 0.3754, 0.9897, 0.8544], ["Sc", 0.6732, 0.645, 0.8374], ["O", 0.2411, 0.0777, 0.7881], ["O", 0.8687, 0.6589, 0.6477], ["Sc", 0.9592, 0.8372, 0.8801], ["O", 0.7073, 0.9933, 0.6964], ["O", 0.463, 0.4702, 0.9591], ["Sc", 0.4833, 0.3174, 0.9372], ["O", 0.6537, 0.1539, 0.9197], ["O", 0.3302, 0.9116, 0.9103], ["Sc", 0.0124, 0.1675, 0.6663], ["Sc", 0.1314, 0.2056, 0.8668], ["Sc", 0.3673, 0.869, 0.6636], ["Sc", 0.3081, 0.548, 0.8708], ["O", 0.9201, 0.867, 0.7014], ["O", 0.0367, 0.6813, 0.758], ["O", 0.7569, 0.3177, 0.6949], ["Sc", 0.0298, 0.3087, 0.8128], ["Sc", 0.2071, 0.6704, 0.8017], ["O", 0.4575, 0.2853, 0.7591], ["P", 0.7314, 0.4497, 0.8828], ["O", 0.5662, 0.993, 0.9622], ["O", 0.7803, 0.5647, 0.8595], ["Sc", 0.1835, 0.7053, 0.7269], ["O", 0.075, 0.4822, 0.7073], ["Sc", 0.2197, 0.537, 0.672], ["O", 0.4814, 0.6929, 0.9011], ["Sc", 0.8289, 0.8511, 0.9446], ["O", 0.0162, 0.1732, 0.7104], ["Sc", 0.2294, 0.9929, 0.8275], ["O", 0.6236, 0.4574, 0.9032], ["O", 0.3102, 0.4737, 0.7249], ["Sc", 0.3908, 0.0498, 0.7689], ["Sc", 0.5264, 0.9354, 0.7238], ["O", 0.3325, 0.1554, 0.9588], ["Sc", 0.9014, 0.7233, 0.7335], ["O", 0.8215, 0.1804, 0.9602], ["Sc", 0.469, 0.9103, 0.8281], ["O", 0.3644, 0.1992, 0.6447], ["O", 0.6376, 0.7765, 0.9636], ["Sc", 0.7246, 0.1512, 0.7731], ["O", 0.407, 0.1924, 0.9019], ["O", 0.319, 0.7288, 0.6955], ["O", 0.4848, 0.5464, 0.8525], ["O", 0.6266, 0.3106, 0.6441], ["P", 0.381, 0.5817, 0.7489], ["O", 0.0086, 0.5393, 0.9589], ["O", 0.8057, 0.198, 0.8154], ["O", 0.192, 0.8611, 0.6466], ["Sc", 0.9245, 0.4972, 0.6826], ["Sc", 0.1831, 0.6997, 0.9351], ["O", 0.7049, 0.6555, 0.796], ["Sc", 0.8459, 0.9793, 0.7219], ["O", 0.1544, 0.392, 0.8462], ["O", 0.7339, 0.981, 0.9257], ["O", 0.502, 0.3275, 0.6888], ["O", 0.4836, 0.0268, 0.691], ["Sc", 0.6507, 0.2728, 0.8226], ["O", 0.1709, 0.3436, 0.6493], ["O", 0.3125, 0.7093, 0.8401], ["Sc", 0.4692, 0.6415, 0.9416], ["O", 0.8542, 0.1745, 0.6465], ["Sc", 0.9159, 0.4796, 0.7687], ["O", 0.0092, 0.0041, 0.6464], ["O", 0.7895, 0.7807, 0.9065], ["O", 0.528, 0.3668, 0.8176], ["O", 0.8317, 0.6775, 0.9613], ["Sc", 0.2145, 0.788, 0.8754], ["P", 0.5007, 0.3258, 0.6562], ["Sc", 0.4378, 0.3489, 0.8662], ["O", 0.2962, 0.3671, 0.8892], ["O", 0.5013, 0.7278, 0.7394], ["Sc", 0.196, 0.9914, 0.9291], ["O", 0.262, 0.6057, 0.762], ["Sc", 0.4895, 0.0747, 0.8912], ["O", 0.5445, 0.9895, 0.6403], ["Sc", 0.6137, 0.4636, 0.7778], ["O", 0.0857, 0.8284, 0.8484], ["O", 0.829, 0.8352, 0.7526], ["Sc", 0.0066, 0.828, 0.6677], ["Sc", 0.3155, 0.276, 0.793], ["O", 0.5813, 0.134, 0.7436], ["O", 0.3354, 0.8894, 0.742], ["O", 0.3179, 0.6602, 0.9604], ["Sc", 0.8356, 0.5192, 0.9417], ["O", 0.7059, 0.9832, 0.7538], ["O", 0.1873, 0.8519, 0.9606], ["Sc", 0.6078, 0.3078, 0.7224], ["O", 0.3443, 0.682, 0.6433], ["O", 0.6212, 0.9806, 0.8632], ["P", 0.6926, 0.0785, 0.9419], ["O", 0.8524, 0.4633, 0.9004], ["Sc", 0.675, 0.1248, 0.6722], ["Sc", 0.6555, 0.788, 0.7735], ["O", 0.154, 0.302, 0.7792], ["O", 0.0833, 0.032, 0.8937], ["O", 0.296, 0.8771, 0.8014], ["O", 0.0224, 0.697, 0.7], ["O", 0.0186, 0.9912, 0.9588], ["O", 0.203, 0.6237, 0.8963], ["Sc", 0.7782, 0.0129, 0.8343], ["O", 0.7486, 0.5114, 0.7393], ["O", 0.6624, 0.3609, 0.9602], ["O", 0.6467, 0.3048, 0.867]]}, "structure_after_r2scan": {"lattice_angstrom": [[9.567, 5.524, 0.0], [-9.567, 5.524, 0.0], [0.0, 0.0, 46.308]], "sites_fractional": [["Ga", 0.0017, 0.5011, 0.6089], ["Ga", 0.1637, 0.834, 0.6072], ["Ga", 0.9994, 0.999, 0.6073], ["Ga", 0.1653, 0.3348, 0.6096], ["Ga", 0.3299, 0.6659, 0.6058], ["Ga", 0.3326, 0.1669, 0.6046], ["Ga", 0.4971, 0.496, 0.6048], ["Ga", 0.6648, 0.8334, 0.5993], ["Ga", 0.5016, 0.0004, 0.6032], ["Ga", 0.6615, 0.3318, 0.6043], ["Ga", 0.8339, 0.6622, 0.6086], ["Ga", 0.8321, 0.169, 0.6073], ["N", 0.1632, 0.6675, 0.5923], ["N", 0.3317, 0.9997, 0.5918], ["N", 0.1643, 0.1681, 0.5933], ["N", 0.3308, 0.498, 0.5931], ["N", 0.4972, 0.8291, 0.5903], ["N", 0.498, 0.3327, 0.5898], ["N", 0.667, 0.6652, 0.5932], ["N", 0.833, 0.0014, 0.5925], ["N", 0.6688, 0.1692, 0.5914], ["N", 0.833, 0.4972, 0.5932], ["N", 0.9965, 0.8323, 0.5928], ["N", 0.0005, 0.3343, 0.5934], ["Ga", 0.1653, 0.6666, 0.5505], ["Ga", 0.3321, 0.9996, 0.5498], ["Ga", 0.1663, 0.1678, 0.5507], ["Ga", 0.3318, 0.4989, 0.5505], ["Ga", 0.498, 0.8322, 0.5485], ["Ga", 0.4997, 0.3327, 0.5488], ["Ga", 0.6674, 0.6649, 0.5497], ["Ga", 0.8354, 0.0023, 0.5496], ["Ga", 0.668, 0.1677, 0.5496], ["Ga", 0.8344, 0.4999, 0.5507], ["Ga", 0.9998, 0.8332, 0.5507], ["Ga", 0.0008, 0.3344, 0.5511], ["N", 0.0, 0.5, 0.536], ["N", 0.1667, 0.8333, 0.536], ["N", 0.0, 0.0, 0.536], ["N", 0.1667, 0.3333, 0.536], ["N", 0.3333, 0.6667, 0.536], ["N", 0.3333, 0.1667, 0.536], ["N", 0.5, 0.5, 0.536], ["N", 0.6667, 0.8333, 0.536], ["N", 0.5, 0.0, 0.536], ["N", 0.6667, 0.3333, 0.536], ["N", 0.8333, 0.6667, 0.536], ["N", 0.8333, 0.1667, 0.536], ["Ga", 0.0, 0.5, 0.4937], ["Ga", 0.1667, 0.8333, 0.4937], ["Ga", 0.0, 0.0, 0.4937], ["Ga", 0.1667, 0.3333, 0.4937], ["Ga", 0.3333, 0.6667, 0.4937], ["Ga", 0.3333, 0.1667, 0.4937], ["Ga", 0.5, 0.5, 0.4937], ["Ga", 0.6667, 0.8333, 0.4937], ["Ga", 0.5, 0.0, 0.4937], ["Ga", 0.6667, 0.3333, 0.4937], ["Ga", 0.8333, 0.6667, 0.4937], ["Ga", 0.8333, 0.1667, 0.4937], ["N", 0.1667, 0.6667, 0.4799], ["N", 0.3333, 1.0, 0.4799], ["N", 0.1667, 0.1667, 0.4799], ["N", 0.3333, 0.5, 0.4799], ["N", 0.5, 0.8333, 0.4799], ["N", 0.5, 0.3333, 0.4799], ["N", 0.6667, 0.6667, 0.4799], ["N", 0.8333, 1.0, 0.4799], ["N", 0.6667, 0.1667, 0.4799], ["N", 0.8333, 0.5, 0.4799], ["N", 0.0, 0.8333, 0.4799], ["N", 1.0, 0.3333, 0.4799], ["Ga", 0.1667, 0.6667, 0.4376], ["Ga", 0.3333, 1.0, 0.4376], ["Ga", 0.1667, 0.1667, 0.4376], ["Ga", 0.3333, 0.5, 0.4376], ["Ga", 0.5, 0.8333, 0.4376], ["Ga", 0.5, 0.3333, 0.4376], ["Ga", 0.6667, 0.6667, 0.4376], ["Ga", 0.8333, 1.0, 0.4376], ["Ga", 0.6667, 0.1667, 0.4376], ["Ga", 0.8333, 0.5, 0.4376], ["Ga", 0.0, 0.8333, 0.4376], ["Ga", 1.0, 0.3333, 0.4376], ["N", 0.0, 0.5, 0.4238], ["N", 0.1667, 0.8333, 0.4238], ["N", 0.0, 0.0, 0.4238], ["N", 0.1667, 0.3333, 0.4238], ["N", 0.3333, 0.6667, 0.4238], ["N", 0.3333, 0.1667, 0.4238], ["N", 0.5, 0.5, 0.4238], ["N", 0.6667, 0.8333, 0.4238], ["N", 0.5, 0.0, 0.4238], ["N", 0.6667, 0.3333, 0.4238], ["N", 0.8333, 0.6667, 0.4238], ["N", 0.8333, 0.1667, 0.4238], ["Ga", 0.0, 0.5, 0.3815], ["Ga", 0.1667, 0.8333, 0.3815], ["Ga", 0.0, 0.0, 0.3815], ["Ga", 0.1667, 0.3333, 0.3815], ["Ga", 0.3333, 0.6667, 0.3815], ["Ga", 0.3333, 0.1667, 0.3815], ["Ga", 0.5, 0.5, 0.3815], ["Ga", 0.6667, 0.8333, 0.3815], ["Ga", 0.5, 0.0, 0.3815], ["Ga", 0.6667, 0.3333, 0.3815], ["Ga", 0.8333, 0.6667, 0.3815], ["Ga", 0.8333, 0.1667, 0.3815], ["N", 0.1667, 0.6667, 0.3677], ["N", 0.3333, 1.0, 0.3677], ["N", 0.1667, 0.1667, 0.3677], ["N", 0.3333, 0.5, 0.3677], ["N", 0.5, 0.8333, 0.3677], ["N", 0.5, 0.3333, 0.3677], ["N", 0.6667, 0.6667, 0.3677], ["N", 0.8333, 1.0, 0.3677], ["N", 0.6667, 0.1667, 0.3677], ["N", 0.8333, 0.5, 0.3677], ["N", 0.0, 0.8333, 0.3677], ["N", 1.0, 0.3333, 0.3677], ["H", 0.3333, 1.0, 0.3457], ["H", 0.1667, 0.1667, 0.3457], ["H", 0.3333, 0.5, 0.3457], ["H", 0.5, 0.8333, 0.3457], ["H", 0.6667, 0.6667, 0.3457], ["H", 0.6667, 0.1667, 0.3457], ["H", 0.8333, 0.5, 0.3457], ["H", 0.0, 0.8333, 0.3457], ["H", 1.0, 0.3333, 0.3457], ["Ga", 0.0088, 0.5101, 0.9968], ["Ga", 0.1712, 0.8328, 0.9985], ["Ga", 0.0078, 0.9994, 0.9982], ["Ga", 0.1696, 0.3337, 0.0062], ["Ga", 0.3379, 0.6668, 0.0013], ["Ga", 0.339, 0.164, 0.0007], ["Ga", 0.5024, 0.4942, 0.9993], ["Ga", 0.6672, 0.8298, 0.0016], ["Ga", 0.5041, 0.998, 0.0007], ["Ga", 0.6761, 0.3422, 0.9986], ["Ga", 0.8365, 0.6706, 0.9994], ["Ga", 0.8285, 0.1655, 0.9981], ["N", 0.1719, 0.6678, 0.014], ["N", 0.3378, 0.9976, 0.0141], ["N", 0.1707, 0.1669, 0.0136], ["N", 0.3374, 0.4984, 0.0146], ["N", 0.5033, 0.8328, 0.0152], ["N", 0.5042, 0.3316, 0.014], ["N", 0.6666, 0.6614, 0.0144], ["N", 0.8388, 0.0031, 0.0121], ["N", 0.6685, 0.1705, 0.0135], ["N", 0.8426, 0.5057, 0.0133], ["N", 0.0059, 0.8351, 0.0138], ["N", 0.9999, 0.3343, 0.011], ["Ga", 0.1668, 0.6672, 0.0557], ["Ga", 0.3337, 0.9988, 0.0558], ["Ga", 0.167, 0.1648, 0.0564], ["Ga", 0.3358, 0.5015, 0.0568], ["Ga", 0.5004, 0.8335, 0.0566], ["Ga", 0.5012, 0.3334, 0.0558], ["Ga", 0.6669, 0.6654, 0.0561], ["Ga", 0.8345, 0.0007, 0.0551], ["Ga", 0.6664, 0.1677, 0.0556], ["Ga", 0.8347, 0.5012, 0.0553], ["Ga", 0.0009, 0.8331, 0.0555], ["Ga", 0.9978, 0.334, 0.0556], ["N", 0.0, 0.5, 0.0699], ["N", 0.1667, 0.8333, 0.0699], ["N", 0.0, 0.0, 0.0699], ["N", 0.1667, 0.3333, 0.0699], ["N", 0.3333, 0.6667, 0.0699], ["N", 0.3333, 0.1667, 0.0699], ["N", 0.5, 0.5, 0.0699], ["N", 0.6667, 0.8333, 0.0699], ["N", 0.5, 0.0, 0.0699], ["N", 0.6667, 0.3333, 0.0699], ["N", 0.8333, 0.6667, 0.0699], ["N", 0.8333, 0.1667, 0.0699], ["Ga", 0.0, 0.5, 0.1122], ["Ga", 0.1667, 0.8333, 0.1122], ["Ga", 0.0, 0.0, 0.1122], ["Ga", 0.1667, 0.3333, 0.1122], ["Ga", 0.3333, 0.6667, 0.1122], ["Ga", 0.3333, 0.1667, 0.1122], ["Ga", 0.5, 0.5, 0.1122], ["Ga", 0.6667, 0.8333, 0.1122], ["Ga", 0.5, 0.0, 0.1122], ["Ga", 0.6667, 0.3333, 0.1122], ["Ga", 0.8333, 0.6667, 0.1122], ["Ga", 0.8333, 0.1667, 0.1122], ["N", 0.1667, 0.6667, 0.126], ["N", 0.3333, 1.0, 0.126], ["N", 0.1667, 0.1667, 0.126], ["N", 0.3333, 0.5, 0.126], ["N", 0.5, 0.8333, 0.126], ["N", 0.5, 0.3333, 0.126], ["N", 0.6667, 0.6667, 0.126], ["N", 0.8333, 1.0, 0.126], ["N", 0.6667, 0.1667, 0.126], ["N", 0.8333, 0.5, 0.126], ["N", 0.0, 0.8333, 0.126], ["N", 1.0, 0.3333, 0.126], ["Ga", 0.1667, 0.6667, 0.1683], ["Ga", 0.3333, 1.0, 0.1683], ["Ga", 0.1667, 0.1667, 0.1683], ["Ga", 0.3333, 0.5, 0.1683], ["Ga", 0.5, 0.8333, 0.1683], ["Ga", 0.5, 0.3333, 0.1683], ["Ga", 0.6667, 0.6667, 0.1683], ["Ga", 0.8333, 1.0, 0.1683], ["Ga", 0.6667, 0.1667, 0.1683], ["Ga", 0.8333, 0.5, 0.1683], ["Ga", 0.0, 0.8333, 0.1683], ["Ga", 1.0, 0.3333, 0.1683], ["N", 0.0, 0.5, 0.1821], ["N", 0.1667, 0.8333, 0.1821], ["N", 0.0, 0.0, 0.1821], ["N", 0.1667, 0.3333, 0.1821], ["N", 0.3333, 0.6667, 0.1821], ["N", 0.3333, 0.1667, 0.1821], ["N", 0.5, 0.5, 0.1821], ["N", 0.6667, 0.8333, 0.1821], ["N", 0.5, 0.0, 0.1821], ["N", 0.6667, 0.3333, 0.1821], ["N", 0.8333, 0.6667, 0.1821], ["N", 0.8333, 0.1667, 0.1821], ["Ga", 0.0, 0.5, 0.2243], ["Ga", 0.1667, 0.8333, 0.2243], ["Ga", 0.0, 0.0, 0.2243], ["Ga", 0.1667, 0.3333, 0.2243], ["Ga", 0.3333, 0.6667, 0.2243], ["Ga", 0.3333, 0.1667, 0.2243], ["Ga", 0.5, 0.5, 0.2243], ["Ga", 0.6667, 0.8333, 0.2243], ["Ga", 0.5, 0.0, 0.2243], ["Ga", 0.6667, 0.3333, 0.2243], ["Ga", 0.8333, 0.6667, 0.2243], ["Ga", 0.8333, 0.1667, 0.2243], ["N", 0.1667, 0.6667, 0.2382], ["N", 0.3333, 1.0, 0.2382], ["N", 0.1667, 0.1667, 0.2382], ["N", 0.3333, 0.5, 0.2382], ["N", 0.5, 0.8333, 0.2382], ["N", 0.5, 0.3333, 0.2382], ["N", 0.6667, 0.6667, 0.2382], ["N", 0.8333, 1.0, 0.2382], ["N", 0.6667, 0.1667, 0.2382], ["N", 0.8333, 0.5, 0.2382], ["N", 0.0, 0.8333, 0.2382], ["N", 1.0, 0.3333, 0.2382], ["H", 0.3333, 1.0, 0.2602], ["H", 0.1667, 0.1667, 0.2602], ["H", 0.3333, 0.5, 0.2602], ["H", 0.5, 0.8333, 0.2602], ["H", 0.6667, 0.6667, 0.2602], ["H", 0.6667, 0.1667, 0.2602], ["H", 0.8333, 0.5, 0.2602], ["H", 0.0, 0.8333, 0.2602], ["H", 1.0, 0.3333, 0.2602], ["O", 0.0171, 0.5039, 0.6488], ["Sc", 0.0156, 0.3123, 0.7396], ["O", 0.6662, 0.3799, 0.794], ["O", 0.4775, 0.0811, 0.7988], ["O", 0.1934, 0.1662, 0.849], ["O", 0.9599, 0.4875, 0.8081], ["O", 0.9119, 0.1344, 0.8463], ["O", 0.5021, 0.4647, 0.644], ["O", 0.7051, 0.8102, 0.8533], ["O", 0.8384, 0.2924, 0.7585], ["O", 0.3416, 0.4635, 0.7795], ["O", 0.9718, 0.7231, 0.9056], ["O", 0.574, 0.8944, 0.8059], ["Sc", 0.5895, 0.8201, 0.8889], ["O", 0.3424, 0.0118, 0.8511], ["Sc", 0.5911, 0.5993, 0.8379], ["O", 0.2092, 0.1056, 0.7924], ["O", 0.8488, 0.6531, 0.6475], ["Sc", 0.8713, 0.7877, 0.8782], ["O", 0.6525, 0.9623, 0.6955], ["O", 0.4775, 0.4677, 0.9595], ["Sc", 0.5012, 0.3064, 0.9397], ["O", 0.5965, 0.1492, 0.9229], ["O", 0.277, 0.8858, 0.9064], ["Sc", 0.991, 0.1614, 0.6674], ["Sc", 0.0461, 0.154, 0.8761], ["Sc", 0.3415, 0.8611, 0.6641], ["Sc", 0.2392, 0.5259, 0.8687], ["O", 0.8742, 0.8464, 0.701], ["O", 0.991, 0.6617, 0.7607], ["O", 0.7315, 0.304, 0.6953], ["Sc", 0.9579, 0.3037, 0.8158], ["Sc", 0.132, 0.662, 0.8004], ["O", 0.4284, 0.2682, 0.7532], ["P", 0.6732, 0.4272, 0.883], ["O", 0.5357, 0.9774, 0.9618], ["O", 0.7247, 0.5498, 0.8611], ["Sc", 0.1394, 0.6892, 0.7283], ["O", 0.0362, 0.4714, 0.707], ["Sc", 0.189, 0.5301, 0.6734], ["O", 0.4147, 0.6998, 0.9088], ["Sc", 0.8406, 0.8631, 0.939], ["O", 0.959, 0.1558, 0.7109], ["Sc", 0.176, 0.9888, 0.828], ["O", 0.5548, 0.4271, 0.9011], ["O", 0.2394, 0.4417, 0.7299], ["Sc", 0.3364, 0.0555, 0.7671], ["Sc", 0.4748, 0.923, 0.7238], ["O", 0.3421, 0.1509, 0.9614], ["Sc", 0.8564, 0.7062, 0.7342], ["O", 0.7902, 0.1647, 0.9581], ["Sc", 0.4014, 0.898, 0.8261], ["O", 0.3576, 0.1995, 0.6441], ["O", 0.6649, 0.8041, 0.963], ["Sc", 0.6595, 0.1139, 0.7755], ["O", 0.3487, 0.1645, 0.9051], ["O", 0.2875, 0.7224, 0.6975], ["O", 0.4278, 0.5395, 0.8623], ["O", 0.6202, 0.3166, 0.6442], ["P", 0.3101, 0.5396, 0.7553], ["O", 0.0307, 0.5497, 0.9578], ["O", 0.7352, 0.1833, 0.8174], ["O", 0.1678, 0.8521, 0.6469], ["Sc", 0.8896, 0.4852, 0.682], ["Sc", 0.2371, 0.7016, 0.9337], ["O", 0.6161, 0.6309, 0.7965], ["Sc", 0.7958, 0.956, 0.7206], ["O", 0.1488, 0.3941, 0.8343], ["O", 0.6891, 0.9832, 0.9196], ["O", 0.4895, 0.3322, 0.6881], ["O", 0.4504, 0.0243, 0.6908], ["Sc", 0.5661, 0.2476, 0.8237], ["O", 0.1499, 0.3388, 0.6503], ["O", 0.2422, 0.7007, 0.8405], ["Sc", 0.5069, 0.6467, 0.9408], ["O", 0.8324, 0.1635, 0.6471], ["Sc", 0.8407, 0.4639, 0.7725], ["O", 0.9927, 0.9999, 0.6472], ["O", 0.6959, 0.7357, 0.9097], ["O", 0.4526, 0.3605, 0.8232], ["O", 0.8457, 0.6958, 0.9601], ["Sc", 0.1345, 0.7545, 0.8766], ["P", 0.4915, 0.3284, 0.6558], ["Sc", 0.3573, 0.3224, 0.8734], ["O", 0.2029, 0.3388, 0.8906], ["O", 0.4474, 0.6744, 0.7479], ["Sc", 0.1973, 0.9975, 0.9346], ["O", 0.2043, 0.5877, 0.7656], ["Sc", 0.4429, 0.0569, 0.889], ["O", 0.5186, 0.983, 0.6409], ["Sc", 0.5308, 0.4347, 0.7781], ["O", 0.027, 0.8237, 0.8501], ["O", 0.7904, 0.8225, 0.7537], ["Sc", 0.9792, 0.8188, 0.6691], ["Sc", 0.2186, 0.2837, 0.8067], ["O", 0.535, 0.1125, 0.7439], ["O", 0.2827, 0.8798, 0.7421], ["O", 0.3449, 0.6515, 0.9624], ["Sc", 0.88, 0.5632, 0.9367], ["O", 0.6558, 0.9621, 0.7512], ["O", 0.1989, 0.8451, 0.9595], ["Sc", 0.5763, 0.2931, 0.7231], ["O", 0.3211, 0.6739, 0.6447], ["O", 0.5474, 0.9565, 0.8641], ["P", 0.6545, 0.0707, 0.9405], ["O", 0.7888, 0.4369, 0.9014], ["Sc", 0.6475, 0.1122, 0.6731], ["Sc", 0.6192, 0.7892, 0.7748], ["O", 0.0507, 0.264, 0.782], ["O", 0.9729, 0.9747, 0.9], ["O", 0.2293, 0.87, 0.8013], ["O", 0.9837, 0.684, 0.7014], ["O", 0.0309, 0.9973, 0.9589], ["O", 0.1412, 0.5977, 0.8963], ["Sc", 0.7122, 0.0042, 0.8378], ["O", 0.7056, 0.4982, 0.7419], ["O", 0.6866, 0.3846, 0.9601], ["O", 0.5978, 0.2829, 0.8673]]}, "definitions": "The barrier for holes is the channel's valence edge less the insulator's, and that for electrons is the insulator's conduction edge less the channel's. By our own rule, the glass's valence edge passes over one filled level for every 20 anions, which in oxides usually puts it 0.2 to 0.7 eV under the highest, and with nitrogen can put it further. Its conduction edge passes over up to as many empty levels that are spread over fewer than ten atoms.", "run_times": ["r²SCAN and HSE06 on the channel's crystal (4 atoms): 11 s on 16 vCPUs (Intel Xeon).", "melt, quench and vibrations of the glass with PET-MAD, 6 runs (104 atoms): 1,807 to 1,919 s each on 4 vCPUs (AMD EPYC).", "r²SCAN relaxation of the glass in the DFT code, 6 runs (104 atoms): 83 to 301 s each on 16 vCPUs (AMD EPYC, Intel Xeon).", "levels of the glass in the DFT code, once with HSE06 and twice with dielectric-dependent PBE0, 6 runs (104 atoms): 237 to 452 s each on 16 vCPUs (AMD EPYC, Intel Xeon).", "melt and quench of the insulator on the channel with PET-MAD, 10 runs (286 atoms): 876 to 4,459 s each on 16 vCPUs (AMD EPYC, Intel Xeon).", "r²SCAN relaxation of the stack in the DFT code, 10 runs (376 atoms): 408 to 824 s each on 16 vCPUs (AMD EPYC, Intel Xeon)."]}